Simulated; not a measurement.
{"formula": "MnCO3", "space_group": "R-3c", "property": "the elastic constants, and the bulk, shear and Young's moduli", "method": {"name": "small strains, starting from the crystal as relaxed in LAK", "program": "VASP 6.6.1", "run_in": "LAK", "as_run": ["VASP strained the relaxed crystal, in LAK."], "by_quantity": ["bulk modulus: LAK, Hill's mean"], "in_general": "The cell is strained slightly along each independent direction, its atoms are relaxed, and the elastic constants are read from the stresses, in the ground state's own method and magnetic order. The moduli are Hill's means for a dense polycrystal at 0 K. They say how a perfect crystal gives at first, and nothing of when it yields or breaks. Our DFT code, VASP or ABINIT gives the forces and stresses, and our own scripts fit the constants to them. Outside our DFT code they also relax the atoms, and they correct VASP's stress for its cutoff."}, "notes": ["VASP strained the relaxed crystal, in LAK."], "values": {"bulk_modulus_in_GPa": 113, "shear_modulus_in_GPa": 48, "Young's_modulus_in_GPa": 125}, "structure": {"cell": {"a": 4.796, "c": 15.697}, "sites": [["Mn", "6b", 0, 0, 0], ["C", "6a", 0, 0, 0.25], ["O", "18e", 0.2687, 0, 0.25]], "relaxed_in": "LAK", "starting_structure": "a measured one from the Crystallography Open Database"}, "notes_on_the_results": {"notes": ["Elastic constants in GPa (atoms relaxed under strains of about 1%, x along a and y in the plane of a and b): C₁₁ = 217, C₁₂ = 92.3, C₁₃ = 76.3, C₃₃ = 130, C₄₄ = 43.1, C₁₄ = 17.8.", "A polycrystal, by Hill's mean: bulk modulus 113 GPa, shear modulus 47.5 GPa, Young's modulus 125 GPa, Poisson's ratio 0.32."]}, "run_times": {"this_calculation": ["The learned potential PET-OMat, finite-difference Hessian to precondition DFT's relaxation, 5 runs (10 atoms): 7 to 10 s each on 4 vCPUs (AMD EPYC), summing to 44 s.", "VASP, LAK relaxation in a fixed cell for the elastic constants, 5 runs (10 atoms, 196 k-points, spin-polarised): from 3.3 min (2 steps) to 8.2 min (3 steps) on 16 vCPUs, summing to 30 min.", "Together these used 8.0 vCPU-hours."]}}